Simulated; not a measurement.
{"material": "P4/mmm FeNi(001) on P4/mmm TiAlN₂(001) [rock salt (100)]", "family": "joints between two conductors", "design": {"substrate": "TiAlN2", "film": "FeNi", "fit": 1}, "method": "One abrupt interface between two stoichiometric slabs in vacuum, at 0 K, with the film strained to the substrate. Indices are on the axes of each space group's standard setting. Each crystal was relaxed beforehand in r²SCAN+rVV10 in VASP. The learned potential PET-MAD ranked its faces and endings, and with D3 chose the arrangement, and but for magnetic metals and some other magnets set the film's thinning and inner displacements and each slab's far face, which DFT holds as they are. r²SCAN+rVV10 in our DFT code (PAW, 480 eV, dipole correction) relaxed up to 6 Å on each side of the interface, and the same atoms of each slab alone, for up to three pairs of endings. The values are those of the pair with the highest work of separation less the cost of its two cuts, which is the potential's less what the bare slabs gain in DFT.", "check_against_measurements": {"summary": "The works were compared with published values for 30 pairs. The 6 pairs of solid elements, whose values rest on estimated surface energies, were 0.27 J/m² off (root mean square), but the 24 of a metal on a carbide, nitride or boride, mostly measured as liquid drops and then raised by 28% (the median by which the solid metals' calculated surface energies exceed their liquids' measured surface tensions), were 1.3 J/m² too high on average, and their differences hardly beat predicting none (1.15 against 1.26 J/m²). The work functions of 41 faces, nearly all of elements, were 0.31 eV off, and 0.11 eV too low on average. Works between other compounds, and the distance, are unchecked. About a fifth of the library was added after this comparison: most of its magnets, ordered alloys and semimetals, every crystal of over 24 atoms, and those with Pr, Nd or a noble gas.", "properties": {"work of separation": {"bar": "missed, with an error in a change of 1.18 J/m², against a bar of 0.45 and 1.44 for predicting no change", "least_change_taken_as_resolved": "1.45 J/m²"}, "contact potential": {"bar": "missed, with an error in a change of 0.41 eV, against a bar of 0.30 and 0.82 for predicting no change", "least_change_taken_as_resolved": "0.45 eV"}}}, "warnings": ["r²SCAN often makes a magnetic metal's moments too large, as it may FeNi's.", "Under this face, TiAlN₂'s ordered cell has planes with unlike shares of Al and Ti, where a random alloy's are alike. So its bare levels and the values belong to this ordering and ending, and needn't be the alloy's.", "TiAlN₂ is a small ordered cell, which stands for a crystal whose mixed atoms are usually disordered.", "Nothing tests how far the two crystals would react in time, or whether this interface could be grown. Other faces, endings or oxygen contents can give very different values."], "substrate": {"formula": "TiAlN2", "space_group": "P4/mmm", "lattice_lengths_A": [2.923, 2.923, 4.207], "face": "(001)", "cells_in_the_ending": 1, "outer_planes_before_relaxing": "TiN, AlN at 2.1 Å", "on_the_relaxed_bare_face": "each element's outermost atom lies at a depth of 0.0 Å for N, 0.0 Å for Ti and 2.1 Å for Al", "bare_work_function_eV": 1.66}, "film": {"formula": "FeNi", "space_group": "P4/mmm", "lattice_lengths_A": [2.498, 2.498, 3.536], "face": "(001)", "cells_in_the_ending": 1, "outer_planes_before_relaxing": "Ni, Fe at 1.8 Å", "on_the_relaxed_bare_face": "each element's outermost atom lies at a depth of 0.0 Å for Ni and 1.6 Å for Fe", "note": "The lattice lengths are the unstrained crystal's, and the bare levels the strained film's.", "bare_work_function_eV": 4.47}, "fit": "5 cells of FeNi(001) on 4 of TiAlN₂(001), with [2-10] along [100], in 34.2 Å² and 88 atoms; the film is strained by +4.7% and +4.7% in the plane and −5.1% along its normal", "values": {"work_of_separation_J_per_m2": 3.11, "shortest_distance_across_A": 2.01, "contact_potential_eV": 2.81}, "standard_errors": {"work_of_separation_J_per_m2": 0.48, "contact_potential_eV": 0.38, "shortest_distance_across_A": 0.04}, "definitions": {"work_of_separation_J_per_m2": "The energy to part the interface into two relaxed slabs, with the film still strained.", "shortest_distance_across_A": "The shortest distance between an atom of the substrate and one of the film.", "contact_potential_eV": "The film's work function less the substrate's, on the bare faces that join.", "standard_errors": "Rough allowances for tied endings, a field in a slab, charge in r²SCAN's bands or a semimetal's gap on the k-mesh. They aren't statistical, and leave out the method's own error."}, "search": ["the learned potential PET-MAD, with D3's dispersion, relaxed 32 placings of 4 pairs of endings, and has a work of separation of 2.79 J/m² for this one", "TiAlN₂ ends, before relaxing and in one cell of its face, in TiN, AlN at 2.1 Å", "FeNi ends, before relaxing and in one cell of its face, in Ni, Fe at 1.8 Å", "TiAlN₂'s indices are on its ordered cell's axes, and its (001) is the (100) face of its parent rock salt", "the potential has no spin, and was given Cr in place of Fe", "in the search, magnetic FeNi kept its bulk's structure throughout"], "other_endings": ["in the same DFT with FeNi ending in Fe, Ni at 1.8 Å, which ranks 0.24 J/m² behind: contact potential +2.99 eV and work of separation 2.97 J/m², with a bare work function of 4.65 eV for FeNi and Fe–N nearest across (its joined cell's furthest atom, of Fe, moved 0.25 Å)", "in the same DFT with TiAlN₂ ending in AlN, TiN at 2.1 Å and FeNi ending in Fe, Ni at 1.8 Å, which ranks 1.06 J/m² behind: contact potential +2.05 eV and work of separation 2.14 J/m², with a bare work function of 2.60 eV for TiAlN₂, a bare work function of 4.65 eV for FeNi and Fe–N nearest across (its joined cell's furthest atom, of Fe, moved 0.16 Å)", "another pair of endings ties with the first, in this ranking or in the potential's alone, so its values could have come first"], "bonding": "shortest distance across 2.01 Å (Ni–N, the film's atom first); contacts within 1.17 times their covalent radii and 0.7 Å of both atoms' shortest: Ni–N 2.9 per nm² at 2.01 Å, Ni–Ti 23.4 per nm² at 2.39–2.95 Å", "magnetism": ["bulk FeNi is ferromagnetic, with 2.9 µB on Fe and 0.7 µB on Ni and 3.5 µB for each formula unit, which came lowest from 10 collinear starts in VASP's r²SCAN before it was relaxed, by 135 meV for each magnetic atom; longer and non-collinear orders weren't tried, and the real crystal's may differ", "in our DFT code's spheres, which differ from VASP's, its magnetic atoms nearest the interface have 0.5 to 0.6 µB on Ni, against 0.9 µB on Ni at the bare face; inside the slab they have 0.8 µB on Ni and 3.0 µB on Fe", "with spins started as in the bulk, the joined cell has 72.1 µB, and its parts 74.6"], "moments_of_the_structures_atoms_bohr_magnetons": [-0.0, 0.0, 0.0, 0.0, 0.0, -0.0, 0.02, -0.0, -0.0, -0.0, -0.14, 0.01, 0.0, 0.0, 0.0, 0.0, 0.0, -0.0, 0.02, -0.0, -0.0, -0.0, -0.14, -0.0, 0.0, 0.0, 0.0, 0.0, 0.0, -0.0, 0.02, -0.0, 0.0, -0.0, -0.14, 0.01, -0.0, 0.0, 0.0, 0.0, 0.0, -0.0, 0.02, -0.0, -0.0, -0.0, -0.14, 0.01, 3.14, 0.85, 3.02, 0.83, 3.02, 0.86, 2.98, 0.58, 3.14, 0.85, 3.02, 0.83, 3.02, 0.88, 2.98, 0.5, 3.14, 0.85, 3.02, 0.83, 3.02, 0.86, 2.98, 0.58, 3.14, 0.85, 3.02, 0.83, 3.02, 0.86, 3.08, 0.58, 3.14, 0.85, 3.02, 0.83, 3.02, 0.86, 2.98, 0.58], "structure": {"cell_A": [[5.847, 0.0, 0.0], [0.0, 5.847, 0.0], [0.0, 0.0, 38.4]], "symbols": "Al N Ti N Al N Ti N Al N Ti N Al N Ti N Al N Ti N Al N Ti N Al N Ti N Al N Ti N Al N Ti N Al N Ti N Al N Ti N Al N Ti N Fe Ni Fe Ni Fe Ni Fe Ni Fe Ni Fe Ni Fe Ni Fe Ni Fe Ni Fe Ni Fe Ni Fe Ni Fe Ni Fe Ni Fe Ni Fe Ni Fe Ni Fe Ni Fe Ni Fe Ni", "substrate_atoms": 48, "positions_from_the_learned_potential_A": [[5.85, 0.0, 7.05], [1.46, 1.46, 6.96], [1.46, 1.46, 9.12], [5.85, 5.85, 9.12], [0.0, 0.0, 11.2], [1.46, 1.46, 11.2], [1.47, 1.46, 13.3], [5.85, 5.85, 13.26], [0.0, 5.85, 15.4], [1.47, 1.44, 15.34], [1.41, 1.42, 17.55], [0.0, 5.85, 17.37], [5.85, 2.93, 7.05], [1.46, 4.39, 6.96], [1.46, 4.38, 9.12], [5.85, 2.92, 9.12], [0.0, 2.92, 11.2], [1.46, 4.39, 11.2], [1.47, 4.39, 13.3], [0.0, 2.92, 13.27], [0.0, 2.92, 15.35], [1.48, 4.39, 15.34], [1.5, 4.33, 17.55], [0.0, 2.92, 17.23], [2.92, 0.0, 7.05], [4.38, 1.46, 6.96], [4.38, 1.46, 9.12], [2.92, 5.85, 9.12], [2.92, 0.0, 11.2], [4.39, 1.46, 11.2], [4.38, 1.46, 13.3], [2.92, 5.85, 13.25], [2.93, 5.85, 15.41], [4.37, 1.45, 15.34], [4.35, 1.51, 17.55], [2.93, 5.84, 17.41], [2.92, 2.93, 7.05], [4.38, 4.39, 6.96], [4.38, 4.38, 9.12], [2.92, 2.92, 9.12], [2.92, 2.92, 11.2], [4.39, 4.39, 11.2], [4.38, 4.39, 13.3], [2.92, 2.92, 13.26], [2.93, 2.92, 15.4], [4.38, 4.4, 15.34], [4.44, 4.42, 17.55], [2.93, 2.92, 17.36], [1.17, 0.56, 31.44], [1.76, 2.31, 29.76], [1.17, 0.56, 28.09], [1.76, 2.31, 26.41], [1.17, 0.56, 24.73], [1.76, 2.31, 23.06], [1.17, 0.56, 21.38], [1.76, 2.31, 19.7], [2.34, 4.07, 31.44], [2.93, 5.82, 29.76], [2.34, 4.07, 28.09], [2.93, 5.82, 26.41], [2.34, 4.07, 24.73], [2.93, 5.82, 23.06], [2.34, 4.07, 21.38], [2.93, 5.82, 19.7], [4.68, 5.24, 31.44], [5.27, 1.14, 29.76], [4.68, 5.24, 28.09], [5.27, 1.14, 26.41], [4.68, 5.24, 24.73], [5.27, 1.14, 23.06], [4.68, 5.24, 21.38], [5.27, 1.14, 19.7], [0.0, 2.9, 31.44], [0.59, 4.65, 29.76], [0.0, 2.9, 28.09], [0.59, 4.65, 26.41], [0.0, 2.9, 24.73], [0.59, 4.65, 23.06], [0.0, 2.9, 21.38], [0.59, 4.65, 19.7], [3.51, 1.73, 31.44], [4.1, 3.48, 29.76], [3.51, 1.73, 28.09], [4.1, 3.48, 26.41], [3.51, 1.73, 24.73], [4.1, 3.48, 23.06], [3.51, 1.73, 21.38], [4.1, 3.48, 19.7]], "relaxed_positions_A": [[5.85, 0.0, 7.05], [1.46, 1.46, 6.96], [1.46, 1.46, 9.12], [5.85, 5.85, 9.12], [0.0, 0.0, 11.2], [1.46, 1.46, 11.2], [1.47, 1.45, 13.31], [5.85, 5.85, 13.27], [-0.0, 5.85, 15.45], [1.48, 1.45, 15.37], [1.4, 1.44, 17.71], [0.0, 5.85, 17.38], [5.85, 2.93, 7.05], [1.46, 4.39, 6.96], [1.46, 4.38, 9.12], [5.85, 2.92, 9.12], [0.0, 2.92, 11.2], [1.46, 4.39, 11.2], [1.47, 4.39, 13.31], [-0.0, 2.92, 13.29], [0.0, 2.92, 15.41], [1.47, 4.4, 15.36], [1.49, 4.32, 17.71], [0.0, 2.92, 17.29], [2.92, 0.0, 7.05], [4.38, 1.46, 6.96], [4.38, 1.46, 9.12], [2.92, 5.85, 9.12], [2.92, 0.0, 11.2], [4.39, 1.46, 11.2], [4.38, 1.45, 13.31], [2.92, 5.85, 13.25], [2.92, 5.85, 15.5], [4.37, 1.45, 15.37], [4.36, 1.52, 17.71], [2.92, 5.85, 17.48], [2.92, 2.93, 7.05], [4.38, 4.39, 6.96], [4.38, 4.38, 9.12], [2.92, 2.92, 9.12], [2.92, 2.92, 11.2], [4.39, 4.39, 11.2], [4.38, 4.39, 13.31], [2.92, 2.92, 13.27], [2.92, 2.92, 15.45], [4.37, 4.4, 15.37], [4.45, 4.41, 17.71], [2.92, 2.92, 17.38], [1.17, 0.57, 31.49], [1.76, 2.32, 29.82], [1.17, 0.57, 28.14], [1.76, 2.32, 26.46], [1.17, 0.57, 24.79], [1.77, 2.33, 23.09], [1.24, 0.55, 21.43], [1.74, 2.36, 19.89], [2.34, 4.07, 31.49], [2.93, 5.83, 29.82], [2.34, 4.07, 28.14], [2.93, 5.83, 26.46], [2.34, 4.07, 24.79], [2.93, 5.83, 23.15], [2.36, 4.15, 21.43], [2.93, 5.84, 19.5], [4.68, 5.24, 31.49], [5.26, 1.15, 29.82], [4.68, 5.24, 28.14], [5.26, 1.15, 26.46], [4.68, 5.24, 24.79], [5.27, 1.14, 23.09], [4.61, 5.27, 21.43], [5.3, 1.16, 19.89], [0.0, 2.91, 31.49], [0.59, 4.66, 29.82], [0.0, 2.91, 28.14], [0.59, 4.66, 26.46], [0.0, 2.91, 24.79], [0.58, 4.67, 23.08], [-0.0, 2.9, 21.48], [0.56, 4.65, 19.9], [3.51, 1.74, 31.49], [4.1, 3.49, 29.82], [3.51, 1.74, 28.14], [4.1, 3.49, 26.46], [3.51, 1.74, 24.79], [4.09, 3.48, 23.09], [3.49, 1.66, 21.43], [4.11, 3.46, 19.89]], "largest_force_eV_per_A": 0.06}, "run_times": ["structure search with the learned potential PET-MAD and D3 (88 atoms): 140 s on 16 vCPUs (AMD EPYC).", "r²SCAN+rVV10 relaxation of a slab in our DFT code, 7 runs (40 to 88 atoms): 76 to 1,847 s each on 16 vCPUs (Intel Xeon).", "r²SCAN+rVV10 single point of a slab in our DFT code, 7 runs (40 to 88 atoms): 39 to 805 s each on 16 vCPUs (Intel Xeon)."]}